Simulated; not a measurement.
{"title": "On fluorinated wurtzite ZnO(10-10), with 11.9 F per nm², MoO₂Cl₂ hands one Cl to one Zn atom, and leaves with one of the surface's halogen atoms", "sort": "barrier of a ligand exchange", "process": "A model of a step in thermal atomic layer etching. Materials and reagents are varied systematically, so this pair needn't be a known or workable etch.", "equation": "F* + MoO₂Cl₂ → Cl* + MoO₂FCl", "notation": "A star marks what is bound to the surface. Each gas is the one written molecule, though some would condense or form dimers, as those of Al and Ga do strongly.", "surface": "fluorinated wurtzite ZnO(10-10), with 11.9 F per nm². The reacting atom is one of the top Zn atoms, chosen for its bonds to F. It starts with 4 F and 1 O as neighbours, of which no F is terminal. Only paths that hand the ligand to that atom were searched.", "series": [{"series": "On fluorides and fluorinated surfaces, MoO₂Cl₂ hands one Cl to a metal atom, and leaves with one of the surface's halogen atoms", "what_changes": "the surface", "here": "fluorinated wurtzite ZnO(10-10), with 11.9 F per nm²"}, {"series": "On fluorinated wurtzite ZnO(10-10), with 11.9 F per nm², a reagent hands one Cl to one Zn atom, and leaves with one of the surface's halogen atoms", "what_changes": "the reagent", "here": "MoO₂Cl₂"}], "method": {"slab": "The slab was cut from the bulk crystal, with 4 bilayers, of which the lowest 2 are held. Some of the top layer's O were each exchanged for two F, at places that were sought with the learned potential PET-MAD and ranked in r²SCAN+rVV10. That layer is an oxyfluoride, with about a quarter of the F below the surface. Its back has the same ending, which is held too. For this record DFT relaxed all but the 72 held atoms of the slab's 144 (Zn₆₄O₄₈F₃₂), in a periodic cell of 12.23 by 12.23 Å at 116° (1.34 nm²) that is 30 Å high.", "dft": "Plane-wave PAW DFT, with a cutoff of 570 eV (around which the plane waves fade out), the Γ point alone, Gaussian smearing of 0.02 eV and a dipole correction. Each gas is one molecule in a box, at the same cutoff. Structures were converged on r²SCAN+rVV10's own forces, to 0.03 eV/Å unless a doubt says otherwise, by our optimiser, in which a learned potential only chooses the next point. Each energy is then a single point with a search for lower electronic states, magnetic ones included. The values in HSE06-D3(BJ), rev-vdW-DF2, RPBE and ωB97M-V are such single points on r²SCAN+rVV10's structures, and not those methods' own minima or saddles. RPBE has no dispersion term, so can put a state that dispersion binds, as it does a large adsorbed molecule, far too high.", "search": "Paths were searched with the potential PET-MAD (PET-MAD-S 1.6, learned from r²SCAN without spin), with D3(BJ) added. From 32 choices of reacting atoms it relaxed 216 poses with the bonds half made, tried to climb from 44 of them to saddles, and drove the bonds from 20 other starts, and found 18 paths, repeats included. The choices were of these sorts: Mo goes to a bridging F of the same Zn atom; Mo goes to a bridging F that isn't bonded to that Zn atom. 4 of the lowest paths were then tried in the DFT run that gave the path that was first chosen. Each saddle has a negative curvature in DFT, and was followed down on both sides. A lower path, or another reaction altogether, may exist. Any barrier between the gas and the path's start wasn't searched for in DFT. Where a path's products lie above its saddle, it was ranked mostly by their energy in the potential. The potential also searched for deeper bound states, from about 30 starts in which the ligand had already passed. DFT relaxed the adsorbed complex from a given start, which came from a separate calculation of this gas's adsorption anywhere on this face. DFT relaxed the deeper bound state itself from a given start, which was adapted from the adsorbed complex's pose.", "zero_point_terms": "They are harmonic, from the vibrations of 12 atoms at and around the reacting bonds, with all the others held.", "warnings": "The optimiser's points go through the program's interface for dynamics, which can warn of a trajectory's energy whenever the search jumps to an unrelated structure. A real change of electronic state at a given structure shows against its single point, and is then listed as a doubt."}, "known_errors": ["This sort missed our check against the temperatures at which chlorosilanes begin to exchange Cl for F on fluoride powders, which tests only an order. Over 14 cases, the path's highest point over the free reagent in r²SCAN+rVV10 put 16 of 22 like pairs (73%) in the measured order, where the mark was 75% and chance gives 50%. No other reagent or sort of surface was tested. Si(CH₃)₄, which doesn't react, lay above SiCl₄ on 5 of the 5 fluorides that have both values, where the mark was 5 of 6. No single step's measured barrier was found.", "A search with twice the effort and another seed led DFT to a highest saddle or a product over 0.1 eV lower in 8 of 28 repeated cases (by up to 1.19 eV), and to another sort of outcome in 3. On bare oxides alone, it found a lower one in 4 of 7. A finer k-mesh changed 14 cases' energies by 0.003 eV on average (0.4% of their mean size), and by at most 0.01.", "Molecules and crystals passed our check of the changes between like cases, against measured or tabulated enthalpies, which include the vibrations that these energies lack. r²SCAN+rVV10's mean errors, with their shares of the enthalpies' mean size, were 0.17 eV (5%) for 19 sublimations of halides, 0.10 eV (9%) for 13 gaseous dimers and adducts, 0.31 eV (33%) for 9 gas reactions that each exchange two to four F for Cl (half of it from InF₃ alone) and 0.33 eV (35%) for 4 reactions that form gaseous acetylacetonates. In the first two groups its values mostly lie above the enthalpies. On r²SCAN+rVV10's structures the four shares were 4, 8, 50 and 52% in HSE06-D3(BJ); 11, 10, 39 and 46% in rev-vdW-DF2; 43, 42, 41 and 53% in RPBE; 4, 5, 35 and 24% in ωB97M-V.", "Energies are electronic ones, extrapolated to no smearing, with no zero-point, thermal or entropy terms and no spin–orbit coupling. They hold for this slab and coverage, and the slab's size wasn't varied for this case."], "doubts": ["Some of these results are doubtful; see the notes after them."], "reacting_bonds": {"site_and_mechanism": "Mo goes to a bridging F of the same Zn atom", "bonds_to_form": ["Cl149–Zn131", "Mo145–F144"], "bonds_to_break": ["Mo145–Cl149"], "bonds_free_to_break_or_stay": ["F144–Zn131"]}, "outcome": "Two saddles were found on the path. This path's largest rise is from the path's end to the products apart. Off this path, a larger rise is the leaving molecule's desorption (with any later settling of the surface), after the exchange, from the most strongly bound state that was found. ", "values": [{"quantity": "barrier", "definition": "The energy of saddle 1 less that of the adsorbed complex. It's the path's largest rise from a minimum to a later saddle. The path itself starts 0.44 eV above the latter, and no barrier between those two was calculated.", "eV": {"r²SCAN+rVV10": 0.62, "HSE06-D3(BJ)": 0.23, "rev-vdW-DF2": 0.24, "ωB97M-V": 0.47}, "zero_point_term_to_add_eV": {"r²SCAN+rVV10": -0.02}}, {"quantity": "saddle's energy from the gas", "definition": "The energy of saddle 1 less that of the reactants apart. It's negative where the saddle lies below the gas's level.", "eV": {"r²SCAN+rVV10": -0.65, "HSE06-D3(BJ)": -0.62, "rev-vdW-DF2": -0.32, "RPBE": 0.76, "ωB97M-V": -0.62}, "agreement": "The slab's 4 methods with dispersion agree on the sign, and span 0.33 eV, or 51% of r²SCAN+rVV10's value. RPBE, without dispersion, has the opposite sign to r²SCAN+rVV10.", "zero_point_term_to_add_eV": {"r²SCAN+rVV10": 0.02}}, {"quantity": "reverse barrier", "definition": "The energy of saddle 1 less that of the path's end. It's the largest such rise on the way back from the path's end.", "eV": {"r²SCAN+rVV10": 0.82, "HSE06-D3(BJ)": 0.83, "rev-vdW-DF2": 0.83, "RPBE": 0.87, "ωB97M-V": 0.8}, "agreement": "The slab's 4 methods with dispersion span 0.03 eV, or 4% of r²SCAN+rVV10's value.", "zero_point_term_to_add_eV": {"r²SCAN+rVV10": -0.02}}, {"quantity": "largest rise", "definition": "Each method's own largest rise from one state to a later one, between the reactants and the products, among the path's states that it calculated. In r²SCAN+rVV10 it's from the path's end to the products apart.", "eV": {"r²SCAN+rVV10": 0.98, "HSE06-D3(BJ)": 0.93, "rev-vdW-DF2": 0.67, "ωB97M-V": 0.92}, "zero_point_term_to_add_eV": {"r²SCAN+rVV10": -0.04}}, {"quantity": "adsorption energy", "definition": "The energy of the adsorbed complex less that of the reactants apart. It's negative where the gas binds. That state is a chemically bound adduct, with Mo145–O128 formed.", "eV": {"r²SCAN+rVV10": -1.27, "HSE06-D3(BJ)": -0.85, "ωB97M-V": -1.09}, "zero_point_term_to_add_eV": {"r²SCAN+rVV10": 0.04}}, {"quantity": "reaction energy", "definition": "The energy of the products apart less that of the reactants apart. It's negative where the step releases energy. The surface after was relaxed from this path's end, and may not be in its lowest form.", "eV": {"r²SCAN+rVV10": -0.49, "HSE06-D3(BJ)": -0.52, "rev-vdW-DF2": -0.48, "RPBE": -0.4, "ωB97M-V": -0.5}, "agreement": "The slab's 4 methods with dispersion agree on the sign, and span 0.04 eV, or 8% of r²SCAN+rVV10's value. RPBE, without dispersion, has the same sign as r²SCAN+rVV10.", "zero_point_term_to_add_eV": {"r²SCAN+rVV10": 0.0}}, {"quantity": "reaction energy before anything leaves", "definition": "The energy of the path's end less that of the reactants apart.", "eV": {"r²SCAN+rVV10": -1.47, "HSE06-D3(BJ)": -1.45, "rev-vdW-DF2": -1.14, "RPBE": -0.1, "ωB97M-V": -1.42}, "agreement": "The slab's 4 methods with dispersion agree on the sign, and span 0.33 eV, or 22% of r²SCAN+rVV10's value. RPBE, without dispersion, has the same sign as r²SCAN+rVV10.", "zero_point_term_to_add_eV": {"r²SCAN+rVV10": 0.04}}, {"quantity": "desorption energy of what leaves", "definition": "The energy of the products apart less that of the path's end. It includes the surface's relaxation afterwards, and no barrier to it was searched for.", "eV": {"r²SCAN+rVV10": 0.98, "HSE06-D3(BJ)": 0.93, "rev-vdW-DF2": 0.67, "RPBE": -0.29, "ωB97M-V": 0.92}, "agreement": "The slab's 4 methods with dispersion agree on the sign, and span 0.31 eV, or 32% of r²SCAN+rVV10's value. RPBE, without dispersion, has the opposite sign to r²SCAN+rVV10.", "zero_point_term_to_add_eV": {"r²SCAN+rVV10": -0.04}}, {"quantity": "energy of the deepest bound state that was found", "definition": "From the reactants apart. DFT relaxed it from a given start. The way into it wasn't calculated. In it the exchange is done, and the molecule that is to leave is still adsorbed. It has the bonds O127–Mo145 1.96, Zn129–O147 2.10, Zn131–Cl149 2.29, Zn133–Cl149 2.27, Zn135–O147 2.01, F142–Mo145 2.50, F144–Mo145 1.84, Mo145–O146 1.66, Mo145–O147 1.84 and Mo145–Cl148 2.42 Å. Zn135 has moved 1.1 Å.", "eV": {"r²SCAN+rVV10": -1.89, "HSE06-D3(BJ)": -1.48, "rev-vdW-DF2": -1.14, "RPBE": 0.77, "ωB97M-V": -1.73}, "agreement": "The slab's 4 methods with dispersion agree on the sign, and span 0.75 eV, or 40% of r²SCAN+rVV10's value. RPBE, without dispersion, has the opposite sign to r²SCAN+rVV10."}, {"quantity": "rise from that state", "definition": "The energy of the leaving gas and the surface after the step, less that state's. It is the leaving molecule's desorption (with any later settling of the surface), after the exchange, from the most strongly bound state that was found. It matters only if the molecule reaches that state. The other values count from the path's own states.", "eV": {"r²SCAN+rVV10": 1.4, "HSE06-D3(BJ)": 0.96, "rev-vdW-DF2": 0.66, "RPBE": -1.17, "ωB97M-V": 1.24}, "agreement": "The slab's 4 methods with dispersion span 0.74 eV, or 53% of r²SCAN+rVV10's value. RPBE, without dispersion, has the opposite sign to r²SCAN+rVV10."}], "rate_constants": {"about": "log₁₀ of rates in s⁻¹ over one saddle at one site, by harmonic transition-state theory. Each takes its method's energies, and r²SCAN+rVV10's quantum vibrations of the atoms that the zero-point terms cover, with those under 50 cm⁻¹ raised to that. The spread is that of the methods with dispersion. It isn't the whole error, since tunnelling, other paths, anharmonic motion and the other atoms' entropy are left out. None is given where a barrier is too low for the theory, or from a molecule that the method binds by under 3kT. They haven't been checked against measurements, and aren't rates of growth or etching.", "tables": [{"of": "From the gas over saddle 1. It's for a free site and an ideal gas at 1 Torr, and holds while adsorbed molecules mostly desorb again. None is given where they would mostly fill the site. The products lie above this saddle, so the whole step can be far slower.", "rates": [{"celsius": 150, "log10_per_second": {"r²SCAN+rVV10": null, "HSE06-D3(BJ)": null, "rev-vdW-DF2": 2.9, "RPBE": -10.0, "ωB97M-V": null}}, {"celsius": 250, "log10_per_second": {"r²SCAN+rVV10": null, "HSE06-D3(BJ)": null, "rev-vdW-DF2": 2.3, "RPBE": -8.0, "ωB97M-V": null}}, {"celsius": 350, "log10_per_second": {"r²SCAN+rVV10": null, "HSE06-D3(BJ)": 4.5, "rev-vdW-DF2": 2.0, "RPBE": -6.7, "ωB97M-V": 4.5}}]}, {"of": "From the adsorbed complex over saddle 1. The molecule can desorb instead, so this doesn't rank gases by how readily they react. The products lie above this saddle, so the whole step can be far slower.", "rates": [{"celsius": 150, "log10_per_second": {"r²SCAN+rVV10": 6.2, "HSE06-D3(BJ)": 10.9, "rev-vdW-DF2": 10.8, "RPBE": null, "ωB97M-V": 8.0}, "spread_in_decades": 4.7}, {"celsius": 250, "log10_per_second": {"r²SCAN+rVV10": 7.7, "HSE06-D3(BJ)": 11.4, "rev-vdW-DF2": 11.4, "RPBE": null, "ωB97M-V": 9.1}, "spread_in_decades": 3.7}, {"celsius": 350, "log10_per_second": {"r²SCAN+rVV10": 8.6, "HSE06-D3(BJ)": 11.8, "rev-vdW-DF2": 11.7, "RPBE": null, "ωB97M-V": 9.8}, "spread_in_decades": 3.2}]}, {"of": "Backwards from the path's end over saddle 1. The molecule can desorb instead, so this doesn't rank gases by how readily they react.", "rates": [{"celsius": 150, "log10_per_second": {"r²SCAN+rVV10": 2.8, "HSE06-D3(BJ)": 2.7, "rev-vdW-DF2": 2.7, "RPBE": null, "ωB97M-V": 3.1}, "spread_in_decades": 0.4}, {"celsius": 250, "log10_per_second": {"r²SCAN+rVV10": 4.6, "HSE06-D3(BJ)": 4.6, "rev-vdW-DF2": 4.6, "RPBE": null, "ωB97M-V": 4.9}, "spread_in_decades": 0.3}, {"celsius": 350, "log10_per_second": {"r²SCAN+rVV10": 5.9, "HSE06-D3(BJ)": 5.8, "rev-vdW-DF2": 5.9, "RPBE": null, "ωB97M-V": 6.1}, "spread_in_decades": 0.3}]}]}, "notes": ["The potential also found a route to the products apart with no saddle, whose top it puts at -0.5 eV, so the gas may be able to leave without crossing this one.", "The bond Mo145–F144 is already made at the path's start, so the reagent is chemically bound there, and any barrier to that bond's forming is unknown.", "HSE06-D3(BJ)'s values are less sure, since the program warned of the adsorbed complex (dispersion reference change).", "D3's coefficients for Mo switch near these structures, by a step of about 0.11 eV for each such atom, so HSE06-D3(BJ)'s values, and any that build on them, are less sure."], "states": {"about": "All of these are r²SCAN+rVV10's, unless a key names another method. An atom's number is its place in the cell, and a bonded neighbour is any atom within about 1.3 times the sum of the covalent radii, which at a saddle can be a mere contact. Energies count from the surface before the step, with any arriving gas far away. An imaginary wavenumber is from DFT's curvature along a direction that the optimiser's model gave, so its size is a lower limit. A slab's gap and edges are those of the whole thin slab at its k-points, surface states and underside included, so they aren't the material's own. Where a molecule has no bound empty level, its LUMO is a state of its box. The dipole is the whole cell's, and is positive where its positive end is on top.", "in_order": [{"state": "the surface before the step", "is": "a minimum", "lengths_Å": {"F144–Zn131": 1.94}, "bonded_neighbours_Å": {"Zn131": "F139 1.92, F144 1.94, F122 2.08, F107 2.23, O117 2.01", "F144": "Zn131 1.94, Zn133 1.94"}, "bader_charges_e": {"Zn131": 1.46, "F144": -0.74}, "gap_eV": {"r²SCAN+rVV10": 1.79, "HSE06-D3(BJ)": 3.08}, "band_edges_from_the_vacuum_eV": {"r²SCAN+rVV10": {"highest_filled": -7.93, "lowest_empty": -6.14}, "HSE06-D3(BJ)": {"highest_filled": -8.88, "lowest_empty": -5.8}}, "dipole_e_Å": -0.04}, {"state": "the arriving gas", "is": "a molecule of MoO₂Cl₂", "lengths_Å": {"Mo145–Cl149": 2.25}, "bonded_neighbours_Å": {"Mo145": "O147 1.68, O146 1.68, Cl148 2.25, Cl149 2.25", "Cl149": "Mo145 2.25"}, "bader_charges_e": {"Mo145": 2.46, "Cl149": -0.48}, "homo_lumo_gap_eV": {"r²SCAN+rVV10": 4.18, "HSE06-D3(BJ)": 5.28}}, {"state": "the adsorbed complex", "is": "a minimum off the path, the lowest that was found with the gas whole, which may lie at another site", "energy_eV": -1.27, "lengths_Å": {"Mo145–Cl149": 2.43, "Mo145–O128": 1.97, "O147–Zn136": 2.02}, "bonded_neighbours_Å": {"O128": "Zn110 1.88, Zn114 1.93, Mo145 1.97", "Zn136": "F141 2.02, F107 2.16, O147 2.02, O127 2.04, O120 2.05", "Mo145": "O146 1.66, O147 1.83, O128 1.97, Cl148 2.26, Cl149 2.43, F141 2.53", "O147": "Mo145 1.83, Zn136 2.02, Zn131 2.10", "Cl149": "Mo145 2.43, Zn134 2.72"}, "bader_charges_e": {"O128": -1.2, "Zn136": 1.4, "Mo145": 2.62, "O147": -1.05, "sum over the atoms from the gas": -0.13}, "gap_eV": {"r²SCAN+rVV10": 1.71, "HSE06-D3(BJ)": 2.95}, "dipole_e_Å": 0.09, "other_bonds_since_the_reactants": "F107–Zn136, Zn112–F139, Zn113–F139, O127–Zn136, O128–Mo145, Zn131–O147, Zn134–Cl149, Zn136–O147 and 1 more formed, and F107–Zn131, O128–Zn136 and Zn136–F139 parted"}, {"state": "the path's start", "is": "a minimum", "energy_eV": -0.83, "lengths_Å": {"Cl149–Zn131": 3.22, "Mo145–F144": 2.41, "Mo145–Cl149": 2.26, "F144–Zn131": 1.97}, "other_bonds_since_the_reactants": "Zn133–O147 formed"}, {"state": "saddle 1", "is": "a saddle", "energy_eV": -0.65, "lengths_Å": {"Cl149–Zn131": 2.38, "Mo145–F144": 2.06, "Mo145–Cl149": 2.53, "F144–Zn131": 2.61}, "angles_deg": {"Mo145–Cl149–Zn131": 106, "F144–Zn131–Cl149": 67, "Cl149–Mo145–F144": 73, "Zn131–F144–Mo145": 114}, "imaginary_wavenumber_per_cm": 16, "bonded_neighbours_Å": {"Zn131": "F139 1.92, F122 2.14, F107 2.18, O117 1.99, Cl149 2.38", "F144": "Zn133 2.02, Mo145 2.06", "Mo145": "O146 1.67, O147 1.68, F144 2.06, Cl148 2.27, Cl149 2.53", "Cl149": "Zn131 2.38, Mo145 2.53"}, "bader_charges_e": {"Zn131": 1.41, "F144": -0.75, "Mo145": 2.56}, "gap_eV": {"r²SCAN+rVV10": 1.79, "HSE06-D3(BJ)": 3.07}, "dipole_e_Å": -0.19}, {"state": "intermediate 1", "is": "a minimum", "energy_eV": -0.96, "lengths_Å": {"Cl149–Zn131": 2.41, "Mo145–F144": 1.96, "Mo145–Cl149": 2.54, "F144–Zn131": 3.16}, "other_bonds_since_the_reactants": "F105–Zn135 and Zn134–O147 formed, and F105–Zn129 and O118–Zn134 parted"}, {"state": "saddle 2", "is": "a saddle", "energy_eV": -0.93, "lengths_Å": {"Cl149–Zn131": 2.38, "Mo145–F144": 1.93, "Mo145–Cl149": 2.69, "F144–Zn131": 3.82}, "angles_deg": {"Mo145–Cl149–Zn131": 135, "F144–Zn131–Cl149": 47, "Cl149–Mo145–F144": 73, "Zn131–F144–Mo145": 104}, "imaginary_wavenumber_per_cm": 21, "bonded_neighbours_Å": {"Zn131": "F139 1.93, F122 2.08, F107 2.12, O117 2.01, Cl149 2.38", "F144": "Mo145 1.93, Zn133 2.20", "Mo145": "O146 1.66, O147 1.73, F144 1.93, Cl148 2.24, Cl149 2.69", "Cl149": "Zn131 2.38, Mo145 2.69"}, "bader_charges_e": {"Zn131": 1.4, "F144": -0.67, "Mo145": 2.64, "Cl149": -0.61}, "gap_eV": {"r²SCAN+rVV10": 1.78, "HSE06-D3(BJ)": 3.07}, "dipole_e_Å": 0.26, "other_bonds_since_the_reactants": "F105–Zn135 and Zn134–O147 formed, and F105–Zn129 and O118–Zn134 parted"}, {"state": "the path's end", "is": "a minimum", "energy_eV": -1.47, "lengths_Å": {"Cl149–Zn131": 2.31, "Mo145–F144": 1.84, "Mo145–Cl149": 4.15, "F144–Zn131": 5.81}, "bonded_neighbours_Å": {"Zn131": "F139 1.92, F122 2.09, F107 2.32, O117 1.95, Cl149 2.31", "F144": "Mo145 1.84", "Mo145": "O146 1.67, O147 1.73, F144 1.84, F138 2.32, Cl148 2.26", "Cl149": "Zn131 2.31, Zn133 2.33"}, "bader_charges_e": {"Zn131": 1.38, "F144": -0.58, "Mo145": 2.7, "Cl149": -0.61}, "gap_eV": {"r²SCAN+rVV10": 1.73, "HSE06-D3(BJ)": 3.02}, "dipole_e_Å": 0.22, "other_bonds_since_the_reactants": "O126–Zn133, Zn133–Cl149, Zn134–O147 and F138–Mo145 formed, and F105–Zn129, O118–Zn134 and Zn133–F144 parted"}, {"state": "the surface after the step", "is": "a minimum", "lengths_Å": {"Cl149–Zn131": 2.29}, "bonded_neighbours_Å": {"Zn131": "F139 1.94, F122 2.08, F107 2.19, O117 2.02, Cl149 2.29", "Cl149": "Zn133 2.28, Zn131 2.29"}, "bader_charges_e": {"Zn131": 1.39, "Cl149": -0.58}, "gap_eV": {"r²SCAN+rVV10": 1.79, "HSE06-D3(BJ)": 3.07}, "band_edges_from_the_vacuum_eV": {"r²SCAN+rVV10": {"highest_filled": -7.9, "lowest_empty": -6.11}, "HSE06-D3(BJ)": {"highest_filled": -8.85, "lowest_empty": -5.78}}, "dipole_e_Å": -0.02, "other_bonds_since_the_reactants": "Zn133–Cl149 formed"}, {"state": "the leaving gas", "is": "a molecule of MoO₂ClF", "lengths_Å": {"Mo145–F144": 1.84}, "bonded_neighbours_Å": {"F144": "Mo145 1.84", "Mo145": "O147 1.68, O146 1.68, F144 1.84, Cl148 2.25"}, "bader_charges_e": {"F144": -0.6, "Mo145": 2.61}, "homo_lumo_gap_eV": {"r²SCAN+rVV10": 4.42, "HSE06-D3(BJ)": 5.56}}]}, "structures": {"about": "Positions in Å of the reacting groups and the atoms that hold them, with the vacuum along +z. The minima and saddles are r²SCAN+rVV10's. The slab is periodic in its plane, so two bonded atoms may be printed a cell apart.", "the path's start": "F107 -1.10 4.77 15.84; O117 0.59 7.14 16.33; F122 1.88 4.45 16.84; Zn131 0.21 5.53 17.42; Zn133 1.96 7.96 17.72; Zn134 -2.53 10.74 17.61; F138 2.89 9.64 18.32; F139 -0.79 4.13 18.26; F144 1.15 6.41 18.91; Mo145 -0.04 7.98 20.30; O146 -0.83 9.12 21.22; O147 0.50 8.86 18.92; Cl148 1.61 7.33 21.68; Cl149 -1.72 6.56 19.79", "saddle 1": "F107 -1.14 4.84 15.86; O117 0.63 7.16 16.31; F122 1.82 4.58 16.92; Zn131 0.06 5.66 17.49; Zn133 2.02 8.14 17.40; Zn134 -2.37 10.58 17.79; F138 2.47 9.82 18.27; F139 -0.66 4.06 18.28; F144 1.32 7.29 19.09; Mo145 0.09 8.24 20.45; O146 -0.67 7.54 21.77; O147 -0.74 9.65 20.09; Cl148 2.03 8.97 21.38; Cl149 -1.40 6.88 18.93", "saddle 2": "F107 -1.09 4.87 15.82; O117 0.67 7.16 16.28; F122 1.81 4.55 16.93; Zn131 0.09 5.62 17.42; Zn133 2.01 8.07 17.43; Zn134 -1.44 10.56 18.63; F138 2.15 9.89 18.26; F139 -0.86 4.15 18.24; F144 2.37 7.78 19.59; Mo145 1.17 9.00 20.47; O146 0.68 8.26 21.88; O147 -0.13 10.06 20.03; Cl148 2.77 10.39 21.22; Cl149 -0.34 7.23 19.12", "the path's end": "F107 -1.14 4.59 15.86; O117 0.53 6.96 16.17; F122 1.89 4.47 16.95; Zn131 0.19 5.55 17.49; Zn133 1.65 8.22 17.49; Zn134 -1.10 10.31 18.60; F138 2.40 10.15 18.48; F139 -0.86 4.18 18.32; F144 2.93 9.43 20.84; Mo145 1.69 10.77 20.61; O146 1.48 11.21 22.20; O147 0.13 10.22 20.13; Cl148 2.02 12.82 19.73; Cl149 0.74 6.97 19.24", "the deeper bound state": "F107 -1.07 4.92 15.84; O117 0.74 7.12 16.33; F122 1.81 4.38 16.83; O127 -4.09 4.60 17.14; Zn129 -4.18 8.37 17.67; Zn131 0.19 5.50 17.48; Zn133 2.16 7.76 17.69; Zn135 -6.64 5.88 17.45; F139 -0.81 4.03 18.21; F142 -6.49 4.26 18.65; F144 -4.91 5.03 20.71; Mo145 -4.18 5.13 19.02; O146 -2.65 5.72 19.31; O147 -5.06 6.63 18.45; Cl148 -3.80 2.76 19.30; Cl149 1.11 6.55 19.30"}, "notes_on_the_results": {"doubts": ["The path's start lies 0.44 eV above the adsorbed complex. No path up to it was converged, so a higher saddle may lie there.", "By intermediate 1, F105–Zn135 formed too. The equation doesn't show that, and the energies include it.", "By saddle 2, F105–Zn129 parted too. The equation doesn't show that, and the energies include it.", "In the adsorbed complex, from which the barrier counts, the gas's O147 has taken the site of F139, which has moved 2.4 Å, and Zn136 has let go of O128. The barrier includes undoing both. No path straight on from that complex was calculated, so the exchange may be easier. ", "Off the path, the search met a minimum at -1.58 eV in r²SCAN+rVV10, in which bonds have already changed (Mo145–Cl148 parted). So there may be an easier way, and no value counts from it."]}, "run_times": ["search for a molecule's low forms with the learned potential OrbMol-v2, 2 runs (5 atoms): 14 to 16 s each on 8 vCPUs (AMD EPYC).", "search for the step's paths with the learned potential PET-MAD and D3(BJ) (149 atoms): 7,449 s on 16 vCPUs (AMD EPYC).", "r²SCAN+rVV10 relaxation, with the learned potential PET-MAD choosing the steps, 21 runs (144 to 149 atoms): 44 to 727 s each on 16 vCPUs (AMD EPYC, AMD EPYC 9755, Intel Xeon).", "r²SCAN+rVV10 single point, with a search for lower electronic states, 29 runs (144 to 149 atoms): 71 to 437 s each on 16 vCPUs (AMD EPYC, AMD EPYC 9755, Intel Xeon, Intel Xeon 6975P-C).", "r²SCAN+rVV10 relaxation of a molecule in the DFT code, with the learned potential PET-MAD choosing the steps, 3 runs (5 atoms): 18 to 37 s each on 8 vCPUs (AMD EPYC, AMD EPYC 9755, Intel Xeon).", "r²SCAN+rVV10 single point of a molecule in the DFT code, with a search for lower electronic states, 5 runs (5 atoms): 46 to 64 s each on 8 vCPUs (AMD EPYC, AMD EPYC 9755, Intel Xeon).", "r²SCAN+rVV10 search for saddles and their ends in the DFT code, with the learned potential PET-MAD choosing the steps (149 atoms): 2,032 s on 16 vCPUs (AMD EPYC).", "rev-vdW-DF2 single point of a molecule in the DFT code, with a search for lower electronic states, 4 runs (5 atoms): 19 to 92 s each on 8 vCPUs (AMD EPYC, AMD EPYC 9755, Intel Xeon).", "RPBE single point of a molecule in the DFT code, with a search for lower electronic states, 4 runs (5 atoms): 11 to 21 s each on 8 vCPUs (AMD EPYC, AMD EPYC 9755, Intel Xeon).", "HSE06-D3(BJ) single point of a molecule in the DFT code, with a search for lower electronic states, 2 runs (5 atoms): 33 to 41 s each on 8 vCPUs (AMD EPYC 9755).", "ωB97M-V single point of a molecule in the DFT code, with a search for lower electronic states, 2 runs (5 atoms): 48 to 50 s each on 8 vCPUs (AMD EPYC).", "rev-vdW-DF2 single point, with a search for lower electronic states, 6 runs (144 to 149 atoms): 48 to 140 s each on 16 vCPUs (AMD EPYC, AMD EPYC 9755).", "RPBE single point, with a search for lower electronic states, 6 runs (144 to 149 atoms): 33 to 131 s each on 16 vCPUs (AMD EPYC, AMD EPYC 9755, Intel Xeon 6975P-C).", "HSE06-D3(BJ) single point, with a search for lower electronic states, 5 runs (144 to 149 atoms): 15 to 26 s each on one H100.", "ωB97M-V single point, with a search for lower electronic states, 4 runs (144 to 149 atoms): 29 to 45 s each on one H100.", "rev-vdW-DF2 single points on 4 structures in the DFT code, with a search for lower electronic states (149 atoms): 420 s on 16 vCPUs (Intel Xeon 6975P-C).", "RPBE single points on 4 structures in the DFT code, with a search for lower electronic states (149 atoms): 178 s on 16 vCPUs (AMD EPYC).", "HSE06-D3(BJ) single points on 4 structures in the DFT code, with a search for lower electronic states (149 atoms): 69 s on one H100.", "ωB97M-V single points on 4 structures in the DFT code, with a search for lower electronic states (149 atoms): 155 s on one H100.", "r²SCAN+rVV10 force constants by finite differences in the DFT code, 12 runs (144 to 149 atoms): 546 to 1,948 s each on 16 vCPUs (AMD EPYC, AMD EPYC 9755, Intel Xeon, Intel Xeon 6975P-C).", "r²SCAN+rVV10 force constants by finite differences in the DFT code, 2 runs (5 atoms): 176 to 199 s each on 8 vCPUs (AMD EPYC 9755).", "search for bound states with the learned potential PET-MAD and D3(BJ), 2 runs (149 atoms): 265 to 580 s each on 16 vCPUs (AMD EPYC, AMD EPYC 9755).", "r²SCAN+rVV10 search for a saddle and its ends in the DFT code, with the learned potential PET-MAD choosing the steps, 3 runs (149 atoms): 416 to 953 s each on 16 vCPUs (AMD EPYC 9755).", "r²SCAN+rVV10 chain of points between two minima in the DFT code, with the learned potential PET-MAD choosing the steps (149 atoms): 2,670 s on 16 vCPUs (AMD EPYC 9755).", "rev-vdW-DF2 single points on 5 structures in the DFT code, with a search for lower electronic states (149 atoms): 870 s on 16 vCPUs (AMD EPYC 9755).", "RPBE single points on 5 structures in the DFT code, with a search for lower electronic states (149 atoms): 470 s on 16 vCPUs (AMD EPYC 9755).", "HSE06-D3(BJ) single points on 5 structures in the DFT code, with a search for lower electronic states (149 atoms): 113 s on one H100.", "ωB97M-V single points on 5 structures in the DFT code, with a search for lower electronic states (149 atoms): 178 s on one H100.", "HSE06-D3(BJ) single point, with a search for lower electronic states (144 atoms): 15 s on one H200.", "ωB97M-V single point, with a search for lower electronic states, 2 runs (144 atoms): 29 to 31 s each on one H200.", "search for low forms with the learned potential PET-MAD and D3(BJ) (144 atoms): 975 s on 16 vCPUs (AMD EPYC).", "r²SCAN+rVV10 relaxation of a molecule in the DFT code, with the learned potential OrbMol-v2 choosing the steps, 2 runs (5 atoms): 25 s each on 16 vCPUs (AMD EPYC).", "HSE06-D3(BJ) single point of a molecule in the DFT code, with a search for lower electronic states, 2 runs (5 atoms): 10 to 12 s each on one H100.", "ωB97M-V single point of a molecule in the DFT code, with a search for lower electronic states, 2 runs (5 atoms): 16 to 18 s each on one H100."]}